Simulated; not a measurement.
{"formula": "SrCu2In3", "space_group": "P6/mmm", "property": "relaxed structure and formation energy", "method": {"name": "r²SCAN", "program": "dft", "known_error": "On alloys and other crystals with few anions or none in our tests, it missed measured formation enthalpies by 0.05 eV per atom and volumes by 1.5% on average. Its competing phases and elements may have used any of our builds. Put on one zero, their energies agreed within 0.13 meV per atom in nine of ten, but about one magnetic run in fifty ended in another state."}, "notes": ["A learned potential took the relaxation's first steps, and DFT finished it. No distortion of lower symmetry was looked for, except any that an order of spins or orbitals brings, so the crystal may be unstable against one.", "The hull is built from a list of measured and predicted phases of these elements, in the same method. Most of those were relaxed by a learned potential and then loosely by DFT, which in a few left the potential's cell as it was.", "In our tests the cohesive energies of 22 transition metals missed by 0.4 eV per atom on average, and a compound carries its elements' errors in proportion.", "The states at the Fermi level are averaged over about 0.1 eV.", "The formation energy is relative to fcc Sr (ferromagnetic in r²SCAN, unlike the real metal; the moments lower that metal by about 8 meV per Sr atom), fcc Cu and tetragonal In.", "Our list of phases has no other structure of this formula, so none was compared."], "structure": {"cell": {"a": 5.977, "c": 4.265}, "sites": [["Sr", "1a", 0, 0, 0], ["Cu", "2c", "1/3", "2/3", 0], ["In", "3g", 0.5, 0, 0.5]], "relaxed_in": "r²SCAN", "before_relaxation": {"source": "a calculated one from the Alexandria database", "space_group": "P6/mmm", "cell": {"a": 6.011, "c": 4.363}, "sites": [["Sr", "1a", 0, 0, 0], ["Cu", "2c", "1/3", "2/3", 0], ["In", "3g", 0.5, 0, 0.5]]}}, "values": {"formation_energy_eV_per_atom": -0.25, "energy_above_hull_meV_per_atom": 95, "cohesive_energy_eV_per_atom": 3.05, "band_gap_eV": 0.0, "states_at_fermi_level_per_eV_per_atom": 0.3, "unenhanced_sommerfeld_coefficient_mJ_per_K2_per_mol_of_atoms": 0.7, "density_g_per_cm3": 7.04, "volume_Å3_per_atom": 21.99, "magnetic_order": "none", "dimensions_of_bonding": 3, "is_polar": false, "nearest_neighbours_Å": {"Cu–In": 2.74, "Sr–Cu": 3.45}, "neighbours": {"Sr": "6 Cu at 3.45 Å, 12 In at 3.67 Å and 2 Sr at 4.26 Å", "Cu": "6 In at 2.74 Å, 3 Cu at 3.45 Å and 3 Sr at 3.45 Å", "In": "4 Cu at 2.74 Å, 4 In at 2.99 Å and 4 Sr at 3.67 Å [icosahedron]"}, "lowest_mixture_of_other_formulas": [{"formula": "SrCu7In6", "space_group": "Cmcm", "share_of_atoms": 0.583, "formation_energy_eV_per_atom": -0.191, "structure_is_from": "the Materials Project"}, {"formula": "SrIn2", "space_group": "P6_3/mmc", "share_of_atoms": 0.375, "formation_energy_eV_per_atom": -0.621, "structure_is_from": "the Materials Project"}, {"formula": "Cu", "share_of_atoms": 0.042}], "energy_above_that_mixture_meV_per_atom": 95}, "notes_on_the_results": {"notes": ["No lower state came from starting with parallel spins."]}, "run_times": {"relaxation_and_ground_state": ["The learned potential PET-MAD, first guess at the structure, which DFT may not use (6 atoms): 12 s on 4 vCPUs (Intel Xeon).", "r²SCAN single point, 5 runs (6 atoms): from 9 s (324 k-points, light settings) to 15 s (768 k-points) on 4 vCPUs (Intel Xeon), summing to 56 s.", "r²SCAN relaxation (6 atoms, 441 k-points, 7 steps): 21 s on 4 vCPUs (Intel Xeon).", "r²SCAN relaxation (6 atoms, 768 k-points, 5 steps): 11 s on 16 vCPUs (AMD EPYC).", "r²SCAN single point with band energies (6 atoms, 441 k-points, bands at 164 k-points): 15 s on 4 vCPUs (Intel Xeon).", "Together these used 9.9 vCPU-minutes."]}}